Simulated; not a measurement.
{"formula": "HgCd2S3", "space_group": "Cmc2_1", "property": "point defect", "of": {"defect": "interstitial Cd"}, "method": {"name": "HSE06 supercell at one k-point, with the atoms held where r²SCAN+rVV10 left them after a search in PBEsol, and corrected for its size", "program": "VASP 6.6.1, with our DFT code for the band gap and the permittivities, and pydefect 0.10.1 for the correction"}, "notes": ["Charges from +2 to 0 were calculated, in a supercell of 48 atoms whose images lie 9.9 Å apart. There, at one mean-value k-point, away from Γ, VASP relaxed seven defect structures with PBEsol, and then, with r²SCAN+rVV10, the best at each charge that the defect held. A relaxation stops, often at its first step in the second functional, once it is predicted to gain under 4 meV more in the first or 8 meV in the second, and that gain is counted. One that runs out of steps may have up to 50 meV left. The size correction (after Kumagai and Oba) uses a static permittivity of 11.0 to 12.2 by axis.", "The remaining notes are on the crystal's structure and ground state.", "Without spin–orbit coupling, a narrow gap in r²SCAN+rVV10 of a compound of Sb, Te, Hg or Tl can be too wide as well as too narrow."], "caution": "Some of these results are doubtful; see the notes after them.", "structure": {"cell": {"a": 12.447, "b": 7.189, "c": 6.767}, "sites": [["Hg", "4a", 0, 0.1678, 0], ["Cd", "8b", 0.1669, 0.3331, 0.4997], ["S", "4a", 0, 0.1683, 0.6216], ["S", "8b", 0.1679, 0.3351, 0.125]], "relaxed_in": "r²SCAN+rVV10", "starting_structure": "a calculated one from the Alexandria database"}, "values": {"host_band_gap_eV": 1.61, "stable_charges": [2, 0], "further_charges_may_be_stable": true, "transition_levels": [{"charges": "+2/0", "above_valence_band_eV": 1.46, "below_conduction_band_eV": 0.16}]}, "ground_state": {"method": "r²SCAN+rVV10", "program": "our DFT code", "energy_above_hull_meV_per_atom": 17, "magnetic_order": "none"}, "notes_on_the_results": {"notes": ["VASP then ran HSE06 on four of the defect's structures and on the perfect cell, with the atoms held. Those are the states that were stable in r²SCAN or might become so, and the hybrid hasn't tested any other charge. The valence-band top is the perfect cell's highest level, moved by r²SCAN's step from its k-point to the true top, and the gap of 1.6 eV is HSE06's by our DFT code. These values leave out spin–orbit coupling, which narrows the ground state's gap by 0.02 eV.", "As the Fermi level rises through the gap, the defect's charge goes from +2 to 0. (+2/0) lies 1.46 eV above the valence-band top and 0.16 eV below the conduction-band bottom. It takes more than one electron at once (negative U), and there the charge +1 lies 0.10 eV higher by a hydrogen-like estimate. No negative state was found to be stable in the gap.", "Counting from the valence-band top, the study from r²SCAN+rVV10's energies, in the same gap, has (+2/0) at 1.30 eV.", "At a charge of +2, it has 4 S at 2.48 to 2.64 Å and 1 Hg at 2.95 Å, and one Hg atom has moved 1.6 Å away from it. At a charge of 0, it has 3 S at 2.48 to 2.54 Å and 1 Hg at 2.76 Å, and one Hg atom has moved 2.2 Å away from it.", "No run was made at a negative charge, since the search stops where PBEsol shows no level of the defect's own for more electrons, so such a state isn't ruled out.", "Only its likeliest places were calculated, so a lower one may have been missed. At a charge of 0 it has pushed one Hg so far that it may have taken that atom's site, and left that atom as the interstitial. The two may then cost less apart. Only the nearest neighbours are listed, so longer bonds may be left out."], "on_the_method": {"known_error": "This sort of defect wasn't checked systematically, but donors' levels deeper than 0.1 eV were 0.3 eV from measured ones on average, and anion vacancies' 0.5 eV."}}, "run_times": {"this_property": ["Our DFT code, r²SCAN single point, 2 runs (12 atoms): 9 s (36 k-points) and 24 s (128 k-points) on 4 vCPUs (AMD EPYC).", "Our DFT code, r²SCAN single point with band energies, 2 runs (12 atoms, 36 k-points): 11 s (bands at 4 k-points) and 29 s (bands at 55 k-points) on 4 vCPUs (AMD EPYC).", "Our DFT code, HSE06 single point (12 atoms, 64 k-points): 2.5 min on 16 vCPUs (Intel Xeon).", "Our DFT code, r²SCAN single point with band energies (12 atoms, 64 k-points, bands at 4 k-points): 25 s on 4 vCPUs (Intel Xeon).", "Our DFT code, r²SCAN DFPT Γ-point phonons, permittivity and Born charges with their ground state (12 atoms, 96 k-points, 336-point k-mesh for the density and further k-points of its own for the field's response): 4.8 min on 16 vCPUs (Intel Xeon).", "pydefect, finite-size charge corrections, 14 runs: 2 to 3 s each on 4 vCPUs, summing to 29 s.", "Its runs, timed or not, include those on the perfect crystal, and the semilocal search for the defect's structures."]}}